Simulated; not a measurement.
{"subject": "A step of wet etching: the Ge–Si bond of GeH₂(OH)–SiH₃, attacked in water by H₃O⁺ (hydrolysis), with 3 further water molecules", "context": "The cluster is a free molecule that stands for one site of SiGe, with no lattice to hold it. The etchant is met in acid baths. Clusters and etchants are crossed systematically, so this needn't be a workable etch, and one step's rate isn't a film's etch rate.", "cluster_smiles": "[OH][GeH2:1][SiH3:2]", "etchant_smiles": "[OH3+:3]", "numbered_atoms": "1 is the centre, 2 leaves it, and 3 or an atom like it attacks. Protons on N, O, S and halogens are free to move, so the names are of the starting forms.", "total_charge": 1, "method": {"search": "A learned potential (OrbMol-v2), with a correction for the solvent that we fitted to DFT, searched at random for the complexes, intermediates and saddles, with protons passing directly or by way of the other molecules. It kept only paths on which the named etchant breaks the named bond, though a water may bind the centre too, and which leave the cluster's other bonds whole. So an attack by another of the molecules, on another bond or on a capping group may be faster. Most of that search ran on a quicker network that we taught to copy the potential, which then refined the lowest. All structures are closed shells, so no path by way of radicals, or of the solid's own electrons and holes, was searched.", "structures_and_vibrations": "B3LYP-D4 in PySCF, in a C-PCM continuum of water with SMD's radii (but at least 2 Å for metals), then converged the lowest candidates, followed each saddle downhill to both its ends by relaxations in short steps, and gave the vibrations, by differences of its forces. Its basis is def2-SVP on H to F, and def2-TZVP on heavier atoms without the main groups' f functions, with diffuse functions on N, chalcogens and halogens. Every structure, vibration and energy here is from DFT or beyond. ", "energies": "Final energies are single points by PySCF, in the def2-TZVPD basis with density fitting, in SMD's continuum of water at 25 °C, with SMD18's radii for Br and I and at least 2 Å for each metal. Elements past Kr have def2's scalar-relativistic core potentials, and there is no other relativity, no spin–orbit coupling and no counterpoise correction. The second continuum is C-PCM, with 1.2 times the van der Waals radii (1.32 Å for H, and at least 2.4 Å for metals) and no surface tensions. The values in a vacuum are on the same structures. There most ions with two or more negative charges don't bind their last electrons, which only the basis holds in. CCSD(T) is a composite estimate of its basis limit in a vacuum, with ωB97M-V's solvation energy added: Hartree–Fock in quadruple zeta, MP2's correlation extrapolated from triple and quadruple zeta (both by PySCF), and Psi4's DLPNO-CCSD(T) less its local MP2 in triple zeta, with its normal cut-offs, but for a tight one on pairs and looser ones on triples. The bases are jun-cc-pV(n+d)Z for H, B to F and Al to Cl, cc-pwCVnZ for the d block, and aug-cc-pwCVnZ less its highest diffuse shell for the heavier p block, with core potentials from Cu on. The d block's outer cores and the heavier p block's d shells are correlated, and other cores are frozen. On 14 small reactions of ours, the local approximation was 0.014 eV (0.6% of their mean size) from canonical CCSD(T) on average, and at most 0.04 eV (3%), and bound every complex a little too weakly.", "charges_and_bond_orders": "Charges, Wiberg's bond orders (both in intrinsic atomic orbitals) and frontier levels are ωB97M-V's in SMD. Atoms are numbered by their lines in that point's own structure, and angles are in degrees.", "free_energies": "A free energy adds to each method's energy the zero-point and thermal terms of a rigid rotor and harmonic oscillator, with Grimme's free-rotor entropy for soft modes, at 1 mol/L. Each state is the lowest arrangement that was found for it, with no symmetry number or entropy of conformers, so values are for one bond. Changes of conformer and of hydrogen bonds, the moves of protons away from an intermediate's centre or within the reactants' and products' complexes, and a metal's uptake of water are all taken to be fast.", "barriers_and_rates": "The barrier is the largest rise in free energy along the path, from the separate reactants, their complex, or any intermediate that is reached before that rise's top. B3LYP-D4, with estimated thermal terms, judges which minima off the path are so reached. But where such a minimum seemed deep enough to raise the barrier, and its way in lay within about 30 kJ/mol of that top, ωB97M-V at 25 °C settles it for all methods. Every method's barrier is along the path that is lowest by ωB97M-V, which needn't be its own lowest. Rates are Eyring's, with no tunnelling or recrossing. The continuum is that of pure water at 25 °C at every temperature, which is a rough stand-in for a hot or concentrated bath, and its own entropy is counted in the energy. Bringing molecules together costs a gas's entropy here, so a barrier from the separate reactants probably grows too fast with temperature, by roughly 15 kJ/mol in 100 K, and these rates give no reliable activation energy."}, "known_errors": "These calculations missed their check against measurements, in every method. On 31 measured rates of molecules in water, ωB97M-V's barriers are 13 kJ/mol (17%) off on average, which is over a hundredfold in rate. It orders 49 of 53 clearly different pairs of molecules' rates rightly, but its differences are about as far off as the measured ones are large. Against 19 etch rates of Si, Ge and their compounds, each taken as one site's barrier, it's 27 kJ/mol (30%) off, and orders only 16 of 21 clear pairs rightly, so it doesn't predict selectivities. Its 22 activation energies are 30 kJ/mol (51%) too low on average. No molecule tested an oxidation, fluoride's attack on Si, or any bond of Si or Ge but Si–O, and nothing tested HfO₂, ZrO₂, a low-k film or any III–V compound but AlN. For bonds of Ge, ωB97M-V rightly makes SiGe slower than Si in TMAH, but with a barrier 40 kJ/mol (46%) too high. That of Ge in H₂O₂ is 57 (83%) too high, which wrongly makes it slower than Si there, though it really etches far faster. H₃O⁺ has to stay beside the bond, and one of its own few waters attacks, so its barrier is probably higher than in a bath. Water's own path also runs in such a bath, so a barrier above water's doesn't mean that this etchant slows the step. In our own tests, three new searches in place of the one, with an earlier and less thorough way of following them up, moved 102 barriers by 4 kJ/mol (6%) on average, 13 of them by over 10, and by at most 26. Converging and vibrating the structures again in a triple-zeta basis on every atom moved 21 smaller cases' barriers by 1.2 kJ/mol (1.4%) on average, and by at most 4. The forces leave out the grid's response. Adding it, on a finer grid, moved 34 structures' free energies by 0.3 kJ/mol on average (0.4% of a typical barrier), and by at most 3.", "separate_reactants": {"about": "The zero of every level is the cluster alone at 1 mol/L, and the etchant together with its waters at 1 mol/L, each in the continuum.", "cluster": {"centre": "Ge2", "centre's_charge": 0.67, "centre's_neighbours": [{"atoms": "Ge2–Si3", "group": "SiH₃, which leaves", "length_ang": 2.39, "bond_order": 0.98, "charge": 0.43}, {"atoms": "Ge2–O1", "group": "OH", "length_ang": 1.836, "bond_order": 0.74, "charge": -0.9, "hydrogen_bonds_accepted": 0, "angle_from_the_leaving_atom": 104}, {"atoms": "Ge2–H5", "group": "H", "length_ang": 1.544, "bond_order": 0.93, "charge": -0.11, "angle_from_the_leaving_atom": 114}, {"atoms": "Ge2–H6", "group": "H", "length_ang": 1.544, "bond_order": 0.93, "charge": -0.11, "angle_from_the_leaving_atom": 114}], "highest_filled_eV": -10.157, "lowest_empty_eV": 1.017}, "etchant_with_its_waters": {"molecules": "H₃O⁺ + 3 H₂O", "highest_filled_eV": -12.24, "imaginary_modes_counted_as_real_per_cm": ["30i"]}}, "mechanism": "direct: no adduct of the new group was found to lie on the path", "lowest_path_found": [{"point": "the reactants' complex", "molecules": "GeSiH₇O⁺ + 4 H₂O", "free_energy_at_25_C_kJ_per_mol": {"ωB97M-V": 19.3, "PBE0-D3(BJ)": 14.2, "r²SCAN-D4": 16.8, "LC-ωPBE-D3(BJ)": 20.0, "CCSD(T)": 20.3, "ωB97M-V in C-PCM": 19.4}, "energy_without_thermal_terms_by_ωB97M-V_kJ_per_mol": -41.6, "centre": "Ge2", "centre's_charge": 0.65, "centre's_neighbours": [{"atoms": "Ge2–Si3", "group": "SiH₃, which leaves", "length_ang": 2.395, "bond_order": 0.97, "charge": 0.44}, {"atoms": "Ge2–O1", "group": "OH₂", "length_ang": 1.905, "bond_order": 0.6, "charge": -0.7, "hydrogen_bonds_accepted": 0, "angle_from_the_leaving_atom": 106}, {"atoms": "Ge2–H9", "group": "H", "length_ang": 1.533, "bond_order": 0.96, "charge": -0.06, "angle_from_the_leaving_atom": 117}, {"atoms": "Ge2–H10", "group": "H", "length_ang": 1.533, "bond_order": 0.96, "charge": -0.07, "angle_from_the_leaving_atom": 117}], "imaginary_modes_counted_as_real_per_cm": ["5i"]}, {"point": "saddle 1", "what": "Between the two ends of its descents, Ge2–O5 forms, Ge2–Si3 breaks, H14 moves from O4 to O7, H15 moves from O1 to O4, H18 moves from O5 to O6 and H21 moves from O7 to Si3.", "unstable_mode_per_cm": "1152i", "that_mode_mostly_changes": ["O7–H21", "Si3–H21"], "free_energy_at_25_C_kJ_per_mol": {"ωB97M-V": 200.6, "PBE0-D3(BJ)": 191.3, "r²SCAN-D4": 181.0, "LC-ωPBE-D3(BJ)": 209.5, "CCSD(T)": 216.5, "ωB97M-V in C-PCM": 213.0}, "energy_without_thermal_terms_by_ωB97M-V_kJ_per_mol": 142.4, "centre": "Ge2", "centre's_charge": 1.05, "centre's_neighbours": [{"atoms": "Ge2–Si3", "group": "SiH₃, which leaves", "length_ang": 3.017, "bond_order": 0.29, "charge": 0.07}, {"atoms": "Ge2–O1", "group": "OH", "length_ang": 1.814, "bond_order": 0.74, "charge": -0.83, "hydrogen_bonds_accepted": 1, "angle_from_the_leaving_atom": 93}, {"atoms": "Ge2–O5", "group": "OH₂", "length_ang": 1.997, "bond_order": 0.45, "charge": -0.67, "hydrogen_bonds_accepted": 0, "angle_from_the_leaving_atom": 174}, {"atoms": "Ge2–H9", "group": "H", "length_ang": 1.523, "bond_order": 0.91, "charge": -0.05, "angle_from_the_leaving_atom": 76}, {"atoms": "Ge2–H10", "group": "H", "length_ang": 1.519, "bond_order": 0.92, "charge": -0.07, "angle_from_the_leaving_atom": 92}], "other_changing_bonds": [{"atoms": "Si3–H21", "length_ang": 1.931, "bond_order": 0.43}, {"atoms": "O5–H18", "length_ang": 1.031, "bond_order": 0.65}, {"atoms": "O6–H18", "length_ang": 1.541, "bond_order": 0.18}, {"atoms": "O7–H21", "length_ang": 1.206, "bond_order": 0.43}]}, {"point": "the products' complex", "molecules": "GeH₄O₂ + SiH₄ + H₃O⁺ + 2 H₂O", "free_energy_at_25_C_kJ_per_mol": {"ωB97M-V": 2.4, "PBE0-D3(BJ)": 11.6, "r²SCAN-D4": 3.8, "LC-ωPBE-D3(BJ)": 8.4, "CCSD(T)": 8.2, "ωB97M-V in C-PCM": 12.7}, "energy_without_thermal_terms_by_ωB97M-V_kJ_per_mol": -51.0, "centre": "Ge2", "centre's_charge": 1.19, "centre's_neighbours": [{"atoms": "Ge2–Si3", "group": "SiH₄, which leaves", "length_ang": 4.589, "bond_order": 0, "charge": 0.57}, {"atoms": "Ge2–O1", "group": "OH", "length_ang": 1.828, "bond_order": 0.71, "charge": -0.81, "hydrogen_bonds_accepted": 1}, {"atoms": "Ge2–O7", "group": "OH", "length_ang": 1.815, "bond_order": 0.74, "charge": -0.83, "hydrogen_bonds_accepted": 1}, {"atoms": "Ge2–H9", "group": "H", "length_ang": 1.527, "bond_order": 0.92, "charge": -0.09}, {"atoms": "Ge2–H10", "group": "H", "length_ang": 1.522, "bond_order": 0.94, "charge": -0.08}], "imaginary_modes_counted_as_real_per_cm": ["25i"]}], "barrier": {"at_25_C_kJ_per_mol": {"ωB97M-V": 200.6, "PBE0-D3(BJ)": 191.3, "r²SCAN-D4": 181.0, "LC-ωPBE-D3(BJ)": 209.5, "CCSD(T)": 216.5, "ωB97M-V in C-PCM": 213.0}, "range_over_the_methods_kJ_per_mol": 35.5, "that_range_as_percent_of_ωB97M-V's_barrier": 18, "by_ωB97M-V_it_runs": "from the separate reactants to saddle 1", "its_parts_by_ωB97M-V_kJ_per_mol": {"energy_in_a_vacuum": 135.6, "the_continuum": 6.9, "zero_point_energy": 0.4, "thermal_enthalpy": -5.3, "minus_T_times_entropy": 63.0}, "the_same_rise_by_the_structures'_B3LYP-D4_kJ_per_mol": 206.1}, "rates": [{"celsius": 25, "barrier_by_ωB97M-V_kJ_per_mol": 200.6, "log10_of_the_rate_per_second_with_1_mol_per_L_of_etchant": {"ωB97M-V": -22.4, "PBE0-D3(BJ)": -20.7, "r²SCAN-D4": -18.9, "LC-ωPBE-D3(BJ)": -23.9, "CCSD(T)": -25.1, "ωB97M-V in C-PCM": -24.5}, "log10_of_the_dilute_rate_constant_from_the_separate_reactants_by_ωB97M-V_L_per_mol_s": -22.4}, {"celsius": 80, "barrier_by_ωB97M-V_kJ_per_mol": 211.7, "log10_of_the_rate_per_second_with_1_mol_per_L_of_etchant": {"ωB97M-V": -18.4, "PBE0-D3(BJ)": -17.1, "r²SCAN-D4": -15.5, "LC-ωPBE-D3(BJ)": -19.8, "CCSD(T)": -20.8, "ωB97M-V in C-PCM": -20.3}}, {"celsius": 160, "barrier_by_ωB97M-V_kJ_per_mol": 227.5, "log10_of_the_rate_per_second_with_1_mol_per_L_of_etchant": {"ωB97M-V": -14.5, "PBE0-D3(BJ)": -13.4, "r²SCAN-D4": -12.1, "LC-ωPBE-D3(BJ)": -15.6, "CCSD(T)": -16.4, "ωB97M-V in C-PCM": -16.0}}], "another_path": {"mechanism": "associative: the centre takes a new group, and the bond breaks afterwards", "points": ["the reactants' complex", {"point": "held point 1", "what": "No lower saddle was found for this part, in which Ge2–O5 forms. In its place this is the structure relaxed with Ge2–O5 held apart, from which DFT falls to the bonded side when it's let go.", "force_left_on_that_bond_eV_per_ang": 0.11, "free_energy_at_25_C_kJ_per_mol": {"ωB97M-V": 27.8, "PBE0-D3(BJ)": 28.8, "r²SCAN-D4": 30.1, "LC-ωPBE-D3(BJ)": 30.0, "CCSD(T)": 27.9, "ωB97M-V in C-PCM": 29.4}, "energy_without_thermal_terms_by_ωB97M-V_kJ_per_mol": -20.8, "centre": "Ge2", "centre's_charge": 0.64, "centre's_neighbours": [{"atoms": "Ge2–Si3", "group": "SiH₃, which leaves", "length_ang": 2.395, "bond_order": 0.98, "charge": 0.46}, {"atoms": "Ge2–O1", "group": "OH₂", "length_ang": 1.917, "bond_order": 0.58, "charge": -0.68, "hydrogen_bonds_accepted": 0, "angle_from_the_leaving_atom": 104}, {"atoms": "Ge2–O5", "group": "OH₂", "length_ang": 3.456, "bond_order": 0, "charge": -0.8, "hydrogen_bonds_accepted": 0, "angle_from_the_leaving_atom": 70}, {"atoms": "Ge2–H9", "group": "H", "length_ang": 1.532, "bond_order": 0.96, "charge": -0.06, "angle_from_the_leaving_atom": 118}, {"atoms": "Ge2–H10", "group": "H", "length_ang": 1.536, "bond_order": 0.95, "charge": -0.08, "angle_from_the_leaving_atom": 117}], "other_imaginary_modes_counted_as_real_per_cm": ["14i"]}, {"point": "intermediate 1", "what": "an adduct", "molecules": "GeSiH₉O₂⁺ + 3 H₂O", "free_energy_at_25_C_kJ_per_mol": {"ωB97M-V": 20.8, "PBE0-D3(BJ)": 24.3, "r²SCAN-D4": 24.6, "LC-ωPBE-D3(BJ)": 25.8, "CCSD(T)": 24.4, "ωB97M-V in C-PCM": 17.0}, "energy_without_thermal_terms_by_ωB97M-V_kJ_per_mol": -41.0, "centre": "Ge2", "centre's_charge": 0.62, "centre's_neighbours": [{"atoms": "Ge2–Si3", "group": "SiH₃, which leaves", "length_ang": 2.391, "bond_order": 0.98, "charge": 0.44}, {"atoms": "Ge2–O1", "group": "OH₂", "length_ang": 2.435, "bond_order": 0.19, "charge": -0.72, "hydrogen_bonds_accepted": 0, "angle_from_the_leaving_atom": 86}, {"atoms": "Ge2–O7", "group": "OH₂", "length_ang": 2.007, "bond_order": 0.47, "charge": -0.7, "hydrogen_bonds_accepted": 0, "angle_from_the_leaving_atom": 101}, {"atoms": "Ge2–H9", "group": "H", "length_ang": 1.528, "bond_order": 0.96, "charge": -0.07, "angle_from_the_leaving_atom": 120}, {"atoms": "Ge2–H10", "group": "H", "length_ang": 1.528, "bond_order": 0.96, "charge": -0.07, "angle_from_the_leaving_atom": 120}], "imaginary_modes_counted_as_real_per_cm": ["48i"]}, {"point": "saddle 2", "what": "Between the two ends of its descents, Ge2–O7 forms, Ge2–Si3 breaks, Ge2–O6 breaks, H17 moves from O7 to O4 and H20 moves from O1 to Si3.", "unstable_mode_per_cm": "139i", "that_mode_mostly_changes": ["Si3–H20", "Ge2–Si3"], "free_energy_at_25_C_kJ_per_mol": {"ωB97M-V": 202.7, "PBE0-D3(BJ)": 196.5, "r²SCAN-D4": 195.6, "LC-ωPBE-D3(BJ)": 212.5, "CCSD(T)": 216.3, "ωB97M-V in C-PCM": 217.2}, "energy_without_thermal_terms_by_ωB97M-V_kJ_per_mol": 158.6, "centre": "Ge2", "centre's_charge": 1.12, "centre's_neighbours": [{"atoms": "Ge2–Si3", "group": "SiH₃, which leaves", "length_ang": 3.285, "bond_order": 0.22, "charge": -0.19}, {"atoms": "Ge2–O1", "group": "OH₂", "length_ang": 1.907, "bond_order": 0.55, "charge": -0.69, "hydrogen_bonds_accepted": 0, "angle_from_the_leaving_atom": 71}, {"atoms": "Ge2–O7", "group": "OH", "length_ang": 1.838, "bond_order": 0.68, "charge": -0.79, "hydrogen_bonds_accepted": 1, "angle_from_the_leaving_atom": 166}, {"atoms": "Ge2–H9", "group": "H", "length_ang": 1.518, "bond_order": 0.93, "charge": -0.06, "angle_from_the_leaving_atom": 81}, {"atoms": "Ge2–H10", "group": "H", "length_ang": 1.518, "bond_order": 0.93, "charge": -0.05, "angle_from_the_leaving_atom": 81}], "other_changing_bonds": [{"atoms": "O1–H20", "length_ang": 1.026, "bond_order": 0.65}, {"atoms": "Si3–H20", "length_ang": 2.282, "bond_order": 0.17}, {"atoms": "O4–H17", "length_ang": 1.055, "bond_order": 0.6}, {"atoms": "O7–H17", "length_ang": 1.441, "bond_order": 0.23}], "other_imaginary_modes_counted_as_real_per_cm": ["60i", "24i"]}, "the products' complex"], "barrier_at_25_C_kJ_per_mol": {"ωB97M-V": 202.7, "PBE0-D3(BJ)": 196.5, "r²SCAN-D4": 195.6, "LC-ωPBE-D3(BJ)": 212.5, "CCSD(T)": 216.3, "ωB97M-V in C-PCM": 217.2}}, "net_reaction": {"about": "That bond's reaction with the neutral reagent, between separate molecules in the continuum with no explicit water, each at 1 mol/L but for water, which is pure. Against eight measured equilibria, ωB97M-V's net reactions are 28 kJ/mol (109%) too favourable for the four in which HF replaces a borate's OH, and 6 (47%) off on average for the rest.", "smiles": "O + [OH][GeH2][SiH3] >> [OH][GeH2][OH] + [SiH4]", "free_energy_at_25_C_kJ_per_mol": {"ωB97M-V": -36.8, "PBE0-D3(BJ)": -22.3, "r²SCAN-D4": -33.7, "LC-ωPBE-D3(BJ)": -29.0, "CCSD(T)": -31.3, "ωB97M-V in C-PCM": -36.5}, "energy_without_thermal_terms_by_ωB97M-V_kJ_per_mol": -22.5}, "other_saddles_or_held_points": {"about": "These are the structures' own B3LYP-D4 energies, with no thermal terms, above the reactants' complex. None is on the paths above.", "list": [{"between": ["the products' complex", "an intermediate with the bond broken and nothing in its place"], "is_a_saddle": false, "energy_kJ_per_mol": 129.4, "changing_bonds_ang": ["Ge–O 3.46"]}, {"between": ["the reactants' complex", "a side reaction's product"], "is_a_saddle": true, "energy_kJ_per_mol": 189.9, "changing_bonds_ang": ["Ge–Si 2.66", "Ge–H 1.94", "Si–O 2.85", "O–H 1.47"]}]}, "starts_in_the_search": 8969, "series": ["Ge–SiH₃, with H or OH on the centre, in which what changes is the number of OH groups on the centre", "MH₂(OH)–M′H₃, in which what changes is the elements M and M′", "GeH₂(OH)–SiH₃ with each etchant"], "structures_ang": {"the separate cluster": ["O 0.934 -1.454 -1.025", "Ge 0.444 0.295 -0.756", "Si -0.856 0.219 1.249", "H 1.469 -1.551 -1.828", "H -0.347 0.748 -2.002", "H 1.740 1.126 -0.638", "H -2.026 -0.675 1.054", "H -1.332 1.587 1.578", "H -0.026 -0.295 2.367"], "the reactants' complex": ["O 1.169 -1.504 0.306", "Ge 1.439 -0.658 1.991", "Si 0.280 1.436 1.892", "O -2.342 0.299 -0.933", "O 1.973 -0.100 -1.640", "O -1.261 -2.104 -0.192", "O -0.147 1.447 -2.207", "H 2.176 -0.622 -2.432", "H 2.970 -0.594 2.039", "H 0.863 -1.717 2.938", "H -1.161 1.178 1.657", "H 0.467 2.136 3.186", "H 0.841 2.247 0.786", "H -2.634 0.822 -0.168", "H -1.718 -1.260 -0.432", "H -3.122 0.238 -1.509", "H 1.204 0.485 -1.888", "H 1.510 -0.956 -0.510", "H -1.722 -2.437 0.595", "H 0.187 -1.762 0.119", "H -0.939 1.085 -1.746", "H -0.034 2.341 -1.850"], "saddle 1": ["O -1.295 0.259 0.710", "Ge -0.050 1.315 -0.082", "Si -0.941 0.514 -2.851", "O 0.276 -1.866 1.226", "O 0.509 2.034 1.695", "O 1.503 0.019 2.933", "O 0.549 -1.764 -1.387", "H -2.034 0.046 0.118", "H -0.584 2.609 -0.682", "H 1.321 0.697 -0.290", "H -2.321 1.047 -2.602", "H -1.127 -0.471 -3.970", "H -0.198 1.656 -3.479", "H 0.471 -1.892 -0.382", "H -0.481 -1.228 1.195", "H -0.073 -2.690 1.603", "H -0.190 2.450 2.231", "H 0.930 1.280 2.258", "H 2.473 -0.001 2.901", "H 1.205 -0.744 2.385", "H -0.027 -0.759 -1.723", "H 0.083 -2.511 -1.806"], "the products' complex": ["O -0.283 -1.965 -0.447", "Ge -1.840 -2.067 0.505", "Si 1.651 0.558 1.914", "O 2.375 1.037 -1.959", "O -1.580 1.615 -0.519", "O -0.051 0.141 -1.917", "O -2.146 -0.415 1.194", "H 0.507 -2.109 0.100", "H -1.645 -3.070 1.639", "H -2.919 -2.263 -0.549", "H 1.428 1.593 0.876", "H 2.777 0.968 2.790", "H 0.423 0.399 2.730", "H -2.391 1.884 -0.977", "H 2.500 1.760 -1.322", "H 2.614 1.417 -2.820", "H -1.860 0.934 0.148", "H -0.663 0.804 -1.407", "H -0.074 -0.719 -1.366", "H 0.901 0.506 -1.923", "H -1.702 -0.275 2.046", "H 1.979 -0.734 1.262"], "held point 1": ["O -0.869 0.175 -0.413", "Ge -0.163 -0.123 1.344", "Si 0.177 -2.492 1.445", "O 0.638 -0.533 -2.431", "O 0.705 -1.072 4.553", "O 0.152 2.098 -3.375", "O -1.296 2.565 -1.137", "H -0.290 -0.161 -1.171", "H -1.304 0.469 2.179", "H 1.091 0.762 1.376", "H 1.561 -2.764 1.896", "H -0.024 -3.034 0.078", "H -0.808 -3.091 2.375", "H 0.426 1.185 -3.144", "H 1.545 -0.777 -2.183", "H 0.311 -1.275 -2.966", "H 1.389 -0.408 4.377", "H -1.099 1.162 -0.648", "H 0.979 2.598 -3.459", "H -0.103 -0.550 4.675", "H -0.797 2.526 -1.997", "H -2.220 2.740 -1.375"], "intermediate 1": ["O -2.609 1.639 -2.504", "Ge -1.101 1.248 -0.632", "Si -0.540 -0.795 -1.740", "O 2.380 -1.691 1.610", "O 2.575 0.751 0.423", "O -0.273 -1.110 2.383", "O 0.073 1.142 0.993", "H -2.194 1.744 -3.376", "H -0.503 2.569 -1.114", "H -2.399 1.348 0.167", "H 0.415 -1.570 -0.912", "H 0.073 -0.475 -3.052", "H -1.781 -1.581 -1.946", "H -0.441 -1.044 3.337", "H 1.443 -1.611 1.895", "H 2.393 -2.436 0.990", "H 3.210 1.297 0.911", "H -3.318 0.988 -2.637", "H -0.980 -1.680 2.037", "H 2.633 -0.154 0.828", "H 1.065 1.079 0.775", "H -0.119 0.342 1.563"], "saddle 2": ["O -1.304 1.429 0.945", "Ge -0.309 0.739 -0.528", "Si -3.487 0.001 -0.911", "O 3.243 -0.340 -0.077", "O -0.697 0.548 3.264", "O 2.553 -1.885 -1.961", "O 1.334 1.253 0.117", "H 0.167 0.881 3.559", "H -0.205 -0.776 -0.498", "H -0.619 1.594 -1.744", "H -3.066 -0.659 -2.212", "H -4.607 0.879 -1.437", "H -4.304 -1.131 -0.318", "H 3.338 -0.833 0.758", "H 3.159 -2.627 -2.118", "H 2.979 -1.015 -0.823", "H 2.450 0.347 0.029", "H -1.051 1.060 1.880", "H 1.688 -2.293 -1.789", "H -2.221 1.070 0.658", "H 1.569 2.178 -0.065", "H -0.608 -0.420 3.270"]}, "run_times": ["search by a learned potential (OrbMol-v2) plus a model of solvation, 2 runs (13 to 22 atoms): 310 to 1,045 s each on 16 vCPUs (AMD EPYC).", "convergence of saddles, with the descents to their ends, by B3LYP-D4 in C-PCM water, in PySCF, 5 runs (22 atoms): 327 to 747 s each on 8 vCPUs (AMD EPYC, Intel Xeon).", "relaxation of the lowest candidates by B3LYP-D4 in C-PCM water, in PySCF, 4 runs (22 atoms): 90 to 344 s each on 8 vCPUs (AMD EPYC).", "vibrations by B3LYP-D4 in C-PCM water, in PySCF, 6 runs (22 atoms): 269 to 388 s each on 16 vCPUs (AMD EPYC).", "def2-TZVPD single points in PySCF, in four functionals in SMD water, and in ωB97M-V also in C-PCM and a vacuum, 12 runs (3 to 22 atoms): 18 to 521 s each on 4 vCPUs (AMD EPYC, Intel Xeon).", "search by a learned potential (OrbMol-v2) plus a model of solvation, 4 runs (3 to 9 atoms): 10 to 135 s each on 4 vCPUs (AMD EPYC).", "relaxation of the lowest candidates by B3LYP-D4 in C-PCM water, in PySCF, 5 runs (3 to 13 atoms): 15 to 107 s each on 4 vCPUs (AMD EPYC).", "vibrations by B3LYP-D4 in C-PCM water, in PySCF, 5 runs (3 to 13 atoms): 7 to 149 s each on 4 vCPUs (AMD EPYC, Intel Xeon)."]}